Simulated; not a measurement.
{"reaction": "B(NHMe)3 → B(NHMe)2 + NHMe", "what": "Loss of NHMe from tris(methylamino)borane as a radical, in the gas", "ligands": {"NHMe": "methylamido"}, "about": "Each species is calculated as one uncharged molecule in vacuum, in its lowest form found, whatever its form in a real solid, liquid or vapour. Molecules are chosen to fill series, and some have never been made.", "series": ["Loss of NHMe from M(NHMe)3 as a radical, in the gas", "Loss of X from BX3 as a radical, in the gas", "Loss of NHMe from B(NHMe)Z2 as a radical, in the gas"], "method": {"program": "The DFT code, in Gaussian basis sets, with all electrons and scalar relativity (X2C).", "structures": "Shapes, conformers and spins were searched with the learned potential OrbMol-v2. The lowest few of each spin were then relaxed in PBE0-D3(BJ), which also gave the harmonic vibrations. That used x2c-TZVPPall on C and H, and the energies' basis on other atoms.", "energies": "Single points on those structures, each with a search for lower electronic states, in x2c-TZVPPall (quadruple zeta from K on) with added diffuse functions, and with no counterpoise correction. Open shells are unrestricted, and so is a singlet where that lowers it. Each species has the spin that is lowest in ωB97M-V, which is the main method. ωB97M(2) is a double hybrid.", "CCSD(T)": "On restricted Hartree–Fock orbitals, in x2c-TZVPPall, plus MP2's change on going to x2c-QZVPPall with added diffuse functions. Hf to Hg instead have cc-pwCVTZ-PP and cc-pwCVQZ-PP, with core potentials. The valence is correlated, with any shells just under it, and the rest is frozen. It isn't extrapolated to a complete basis.", "thermal_terms": "An ideal gas at 1 bar, of rigid rotors with PBE0-D3(BJ)'s unscaled harmonic vibrations. The entropy of modes under about 100 cm⁻¹ is damped by Grimme's formula. Only one conformer counts, so entropies and free energies of floppy molecules are rough. All the methods share these terms, and the spin–orbit shift.", "charges_and_bond_orders": "Intrinsic charges and spin populations come from the DFT code's own form of intrinsic atomic orbitals, and bond orders are Wiberg–Mayer indices in similar orbitals.", "spin_orbit_coupling": "Only degenerate radicals' first-order lowering is counted, from their PBE0 orbitals, or for a free atom from the DFT code's built-in PBE atom."}, "check_against_measurements": "This reaction counts as unchecked, as the check had too few cases like it. On 36 measured main-group bond enthalpies (nearly all to H, halogens or alkyls, and none of them to Ga or In), ωB97M-V is off by a mean of 10 kJ/mol (3.1%), and passes the marks that were set beforehand.", "check_of_the_search": "Of 139 random reactions that were searched again, with 2.5 times the effort and other random starts, 0 of 263 species and 2 of 32 saddles came out over 4 kJ/mol lower. The largest fall in a barrier was 41 kJ/mol (13%). The reaction enthalpies moved by a mean of 0.1 kJ/mol (0.04%). That leaves out 1 whose repeat hadn't ended.", "products_less_reactants": {"enthalpy_at_298_K_kJ_per_mol": {"ωB97M-V": 499.7, "PBE0-D3(BJ)": 474.1, "r²SCAN-D4": 455.6, "ωB97M(2)": 496.8, "CCSD(T)": 491.0}, "agreement": "The 5 values agree on its sign. They span 44 kJ/mol, or 9% of ωB97M-V's.", "its_parts_kJ_per_mol": {"ωB97M-V electronic energy": 517.2, "spin–orbit shift": 0.0, "PBE0-D3(BJ) zero-point energy": -20.5, "heating to 298 K": 3.1}, "PBE0-D3(BJ)_entropy_at_298_K_J_per_mol_K": 193, "ωB97M-V_Gibbs_energy_at_1_bar_kJ_per_mol": {"298 K": 442, "500 K": 403, "700 K": 364}, "D3(BJ)_dispersion's_part_of_PBE0's_value_kJ_per_mol": 9.3}, "the_broken_bond_in_PBE0-D3(BJ)": {"ligand": "NHMe", "distances_Å": {"B–N": 1.428}, "bond_order": 1.14, "relaxed_force_constant_N_per_m": 539, "ligand's_intrinsic_charge_e": -0.13, "ligand's_Bader_charge_e": -0.75, "electronic_energy_to_part_the_unrelaxed_fragments_kJ_per_mol": 511, "their_relaxation_afterwards_kJ_per_mol": {"the rest": -10, "the ligand": -10}}, "ceilings_on_the_rate": {"method": "A rough ceiling, as no path was searched: the equilibrium constant, times the rate at which the two products would rejoin if every collision of hard spheres 5 Å across did so, and at most kT/h. A barrier to rejoining, a change of spin or the need to line up makes the real rate lower, perhaps by powers of ten. It's the forward rate alone, in the high-pressure limit, so a small molecule at a reactor's pressure can be far slower, and a surface far faster. The rates aren't checked against measurements, and an error of 10 kJ/mol changes one 8-fold at 300 °C. The methods share their entropies, whose error can be tenfold too, and isn't in the spread.", "200 °C": {"log10_of_the_rate_per_s": {"ωB97M-V": -35.1, "PBE0-D3(BJ)": -32.3, "r²SCAN-D4": -30.2, "ωB97M(2)": -34.8, "CCSD(T)": -34.2}, "spread_across_methods_in_powers_of_ten": 4.9, "in_ωB97M-V": {"set_by": "the products' parting", "ΔH_kJ_per_mol": 499, "log10_of_the_prefactor_of_exp(−ΔH/RT)_per_s": 20.0}}, "300 °C": {"log10_of_the_rate_per_s": {"ωB97M-V": -25.5, "PBE0-D3(BJ)": -23.2, "r²SCAN-D4": -21.5, "ωB97M(2)": -25.3, "CCSD(T)": -24.7}, "spread_across_methods_in_powers_of_ten": 4.0, "in_ωB97M-V": {"set_by": "the products' parting", "ΔH_kJ_per_mol": 498, "log10_of_the_prefactor_of_exp(−ΔH/RT)_per_s": 19.9}}, "400 °C": {"log10_of_the_rate_per_s": {"ωB97M-V": -18.8, "PBE0-D3(BJ)": -16.8, "r²SCAN-D4": -15.4, "ωB97M(2)": -18.6, "CCSD(T)": -18.1}, "spread_across_methods_in_powers_of_ten": 3.4, "in_ωB97M-V": {"set_by": "the products' parting", "ΔH_kJ_per_mol": 497, "log10_of_the_prefactor_of_exp(−ΔH/RT)_per_s": 19.8}}}, "species": [{"species": "B(NHMe)3", "name": "tris(methylamino)borane", "formula": "C3H12BN3", "spin": "singlet", "starts_relaxed": {"by the learned potential": 32, "by DFT, until clearly higher": 1}, "in_PBE0-D3(BJ)": {"bonds_to_the_centre": [{"ligand": "NHMe", "count": 3, "distances_Å": {"B–N": 1.428}, "bond_order": 1.14, "relaxed_force_constant_N_per_m": 539, "ligand's_intrinsic_charge_e": -0.13}], "angles_degrees": {"N–B–N": [120]}, "centre's_charge_e": {"intrinsic": 0.4, "Bader": 2.26}, "dipole_moment_D": 0.48, "highest_filled_level_eV": -6.07, "orbital_gap_eV": 5.89, "zero_point_energy_kJ_per_mol": 444.6, "entropy_at_298_K_J_per_mol_K": 403, "strongest_harmonic_infrared_bands_[cm⁻¹,km/mol]": [[355, 133], [1318, 187], [1557, 674], [2985, 295], [3063, 106]], "atoms_Å": "B 0.000 0.000 0.000; C -1.600 1.958 0.272; N -0.319 1.391 -0.051; H -1.785 2.041 1.352; H -2.404 1.353 -0.157; H -1.699 2.959 -0.153; H 0.423 2.058 -0.153; C 2.347 0.394 -0.898; N 1.293 -0.451 -0.405; H 3.089 -0.192 -1.443; H 1.948 1.129 -1.602; H 2.877 0.943 -0.108; H 1.573 -1.389 -0.186; C -0.806 -2.370 0.449; N -0.988 -0.944 0.415; H -0.289 -2.710 -0.452; H -1.770 -2.883 0.471; H -0.229 -2.720 1.317; H -1.815 -0.614 0.877"}}, {"species": "B(NHMe)2", "name": "bis(methylamido)boron", "formula": "C2H8BN2", "spin": "doublet", "⟨S²⟩_in_ωB97M-V": 0.752, "starts_relaxed": {"by the learned potential": 32, "by DFT, until clearly higher": 3}, "in_PBE0-D3(BJ)": {"bonds_to_the_centre": [{"ligand": "NHMe", "count": 2, "distances_Å": {"B–N": 1.397}, "bond_order": 1.28, "relaxed_force_constant_N_per_m": 621, "ligand's_intrinsic_charge_e": -0.1}], "angles_degrees": {"N–B–N": [127]}, "centre's_charge_e": {"intrinsic": 0.18, "Bader": 1.57}, "centre's_intrinsic_spin_population": 0.95, "dipole_moment_D": 1.66, "highest_filled_level_eV": -5.16, "orbital_gap_eV": 4.41, "zero_point_energy_kJ_per_mol": 295.5, "entropy_at_298_K_J_per_mol_K": 351, "strongest_harmonic_infrared_bands_[cm⁻¹,km/mol]": [[428, 131], [1163, 43], [1347, 71], [1577, 305], [3019, 160]], "atoms_Å": "B 0.000 0.000 0.000; C 1.031 2.110 -0.935; N 0.321 0.859 -1.054; H 0.423 2.958 -1.267; H 1.288 2.271 0.111; H 1.959 2.109 -1.515; H 0.058 0.622 -2.000; C -1.319 -1.750 -1.272; N -0.741 -1.186 -0.071; H -0.609 -2.362 -1.839; H -1.676 -0.953 -1.929; H -2.181 -2.372 -1.029; H -0.833 -1.753 0.751"}}, {"species": "NHMe", "name": "methylaminyl radical", "formula": "CH4N", "smiles": "C[NH]", "spin": "doublet", "⟨S²⟩_in_ωB97M-V": 0.754}], "run_times": ["search over shapes, conformers and spins, with the learned potential OrbMol-v2, 3 runs (6 to 19 atoms): 15 to 107 s each on 4 vCPUs (AMD EPYC).", "PBE0-D3(BJ) relaxations and vibrations, in the DFT code (19 atoms): 70 s on 8 vCPUs (AMD EPYC).", "single points in four functionals, with PBE0's charges and bond orders, in the DFT code (19 atoms): 82 s on 8 vCPUs (AMD EPYC).", "PBE0-D3(BJ) relaxations and vibrations, in the DFT code, 2 runs (6 to 13 atoms): 23 to 93 s each on 4 vCPUs (AMD EPYC).", "single points in four functionals, with PBE0's charges and bond orders, in the DFT code, 2 runs (6 to 13 atoms): 20 to 56 s each on 4 vCPUs (AMD EPYC).", "CCSD(T) in a triple-zeta basis, and MP2 in a quadruple-zeta one, in the DFT code, 2 runs (13 to 19 atoms): 108 to 191 s each on 16 vCPUs (AMD EPYC).", "CCSD(T) in a triple-zeta basis, and MP2 in a quadruple-zeta one, in the DFT code (6 atoms): 11 s on 4 vCPUs (AMD EPYC).", "PBE0-D3(BJ) single points of the two unrelaxed fragments, in the DFT code (13 atoms): 5 s on 4 vCPUs (AMD EPYC)."]}